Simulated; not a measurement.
{"formula": "C15H17NO2", "space_group": "P2_1", "property": "electric field gradients and quadrupole couplings", "method": {"name": "r²SCAN+rVV10", "program": "dft", "known_error": "In our tests on 74 crystals, 83 quadrupole couplings of various elements lay typically 10% from the measured ones, and within 25% four times in five, though small ones can be far off."}, "notes": ["The gradients are for atoms at rest. Vzz is the tensor's principal value of largest size. A coupling is the size of eQVzz/h, for the isotope's tabulated quadrupole moment Q (Stone, IAEA, INDC(NDS)-0833, 2021). A site's number counts its element's sites in the structure's order.", "Our tests had no ²H, and no ¹⁴N in a molecule. Where water or a CH₃, NH₃ or NH₄ group turns, a measured coupling is an average, and can be far smaller.", "The remaining notes are on the crystal's structure and ground state.", "In a crystal of molecules, the gap in r²SCAN+rVV10 was typically 35 to 45% narrower than by G₀W₀ in our tests."], "caution": "Some of these results are doubtful; see the notes after them.", "structure": {"cell": {"a": 8.445, "b": 7.637, "c": 9.494, "beta": 101.98}, "sites": [["C", "2a", 0.0279, 0, 0.2454], ["C", "2a", 0.0924, 0.4408, 0.9877], ["C", "2a", 0.1147, 0.397, 0.1321], ["C", "2a", 0.1575, 0.5163, 0.7656], ["C", "2a", 0.1688, 0.7325, 0.5835], ["C", "2a", 0.1983, 0.1939, 0.7127], ["C", "2a", 0.2132, 0.3819, 0.6635], ["C", "2a", 0.212, 0.938, 0.0791], ["C", "2a", 0.222, 0.4805, 0.9224], ["C", "2a", 0.274, 0.3921, 0.2112], ["C", "2a", 0.3269, 0.7184, 0.5307], ["C", "2a", 0.3786, 0.4766, 1.002], ["C", "2a", 0.3826, 0.4192, 0.6445], ["C", "2a", 0.4043, 0.4311, 0.1477], ["C", "2a", 0.4297, 0.5631, 0.5849], ["H", "2a", 0.0134, 0.3646, 0.1812], ["H", "2a", 0.0776, 0.1648, 0.7316], ["H", "2a", 0.0733, 0.6506, 0.5219], ["H", "2a", 0.1251, 0.8668, 0.5717], ["H", "2a", 0.1296, 0.3963, 0.5594], ["H", "2a", 0.2223, 0.1053, 0.6295], ["H", "2a", 0.2238, 1.0323, 0.9953], ["H", "2a", 0.2318, 0.8062, 0.0414], ["H", "2a", 0.2867, 0.1679, 0.812], ["H", "2a", 0.2958, 0.3555, 0.324], ["H", "2a", 0.3013, 0.9677, 0.1764], ["H", "2a", 0.3002, 0.7212, 0.4124], ["H", "2a", 0.3989, 0.8365, 0.5623], ["H", "2a", 0.4713, 0.3169, 0.6811], ["H", "2a", 0.4788, 0.5094, 0.9517], ["H", "2a", 0.4441, 0.072, 0.424], ["H", "2a", 0.4732, 0.9237, 0.7894], ["O", "2a", 0.1327, 0.0279, 0.3526], ["O", "2a", 0.1935, 0.6924, 0.7341], ["N", "2a", 0.0539, 0.9532, 0.1132]], "relaxed_in": "r²SCAN+rVV10", "starting_structure": "a measured one from the Crystallography Open Database"}, "values": {"sites": {"C1": {"Vzz_1e21_V_per_m2": 3.38, "asymmetry": 0.66}, "C2": {"Vzz_1e21_V_per_m2": -3.1, "asymmetry": 0.2}, "C3": {"Vzz_1e21_V_per_m2": 2.15, "asymmetry": 0.24}, "C4": {"Vzz_1e21_V_per_m2": 2.94, "asymmetry": 0.24}, "C5": {"Vzz_1e21_V_per_m2": 4.17, "asymmetry": 0.27}, "C6": {"Vzz_1e21_V_per_m2": 0.7, "asymmetry": 0.44}, "C7": {"Vzz_1e21_V_per_m2": 0.84, "asymmetry": 0.82}, "C8": {"Vzz_1e21_V_per_m2": 3.39, "asymmetry": 0.17}, "C9": {"Vzz_1e21_V_per_m2": 1.81, "asymmetry": 0.53}, "C10": {"Vzz_1e21_V_per_m2": 3.15, "asymmetry": 0.09}, "C11": {"Vzz_1e21_V_per_m2": 0.53, "asymmetry": 0.43}, "C12": {"Vzz_1e21_V_per_m2": 2.97, "asymmetry": 0.07}, "C13": {"Vzz_1e21_V_per_m2": 2.06, "asymmetry": 0.91}, "C14": {"Vzz_1e21_V_per_m2": 2.55, "asymmetry": 0.08}, "C15": {"Vzz_1e21_V_per_m2": 2.96, "asymmetry": 0.49}, "H1": {"Vzz_1e21_V_per_m2": 2.78, "asymmetry": 0.07, "isotope": "2H", "quadrupole_coupling_size_MHz": 0.192, "highest_NQR_line_MHz": 0.148}, "H2": {"Vzz_1e21_V_per_m2": 2.77, "asymmetry": 0.03, "isotope": "2H", "quadrupole_coupling_size_MHz": 0.191, "highest_NQR_line_MHz": 0.145}, "H3": {"Vzz_1e21_V_per_m2": 2.7, "asymmetry": 0.08, "isotope": "2H", "quadrupole_coupling_size_MHz": 0.187, "highest_NQR_line_MHz": 0.144}, "H4": {"Vzz_1e21_V_per_m2": 2.75, "asymmetry": 0.04, "isotope": "2H", "quadrupole_coupling_size_MHz": 0.19, "highest_NQR_line_MHz": 0.144}, "H5": {"Vzz_1e21_V_per_m2": 2.69, "asymmetry": 0.01, "isotope": "2H", "quadrupole_coupling_size_MHz": 0.186, "highest_NQR_line_MHz": 0.14}, "H6": {"Vzz_1e21_V_per_m2": 2.79, "asymmetry": 0.03, "isotope": "2H", "quadrupole_coupling_size_MHz": 0.192, "highest_NQR_line_MHz": 0.146}, "H7": {"Vzz_1e21_V_per_m2": 2.74, "asymmetry": 0.08, "isotope": "2H", "quadrupole_coupling_size_MHz": 0.19, "highest_NQR_line_MHz": 0.146}, "H8": {"Vzz_1e21_V_per_m2": 2.69, "asymmetry": 0.07, "isotope": "2H", "quadrupole_coupling_size_MHz": 0.186, "highest_NQR_line_MHz": 0.143}, "H9": {"Vzz_1e21_V_per_m2": 2.8, "asymmetry": 0.03, "isotope": "2H", "quadrupole_coupling_size_MHz": 0.193, "highest_NQR_line_MHz": 0.146}, "H10": {"Vzz_1e21_V_per_m2": 2.85, "asymmetry": 0.06, "isotope": "2H", "quadrupole_coupling_size_MHz": 0.197, "highest_NQR_line_MHz": 0.151}, "H11": {"Vzz_1e21_V_per_m2": 2.73, "asymmetry": 0.07, "isotope": "2H", "quadrupole_coupling_size_MHz": 0.189, "highest_NQR_line_MHz": 0.145}, "H12": {"Vzz_1e21_V_per_m2": 2.7, "asymmetry": 0.04, "isotope": "2H", "quadrupole_coupling_size_MHz": 0.186, "highest_NQR_line_MHz": 0.142}, "H13": {"Vzz_1e21_V_per_m2": 2.74, "asymmetry": 0.04, "isotope": "2H", "quadrupole_coupling_size_MHz": 0.189, "highest_NQR_line_MHz": 0.144}, "H14": {"Vzz_1e21_V_per_m2": 2.84, "asymmetry": 0.08, "isotope": "2H", "quadrupole_coupling_size_MHz": 0.196, "highest_NQR_line_MHz": 0.151}, "H15": {"Vzz_1e21_V_per_m2": 2.9, "asymmetry": 0.05, "isotope": "2H", "quadrupole_coupling_size_MHz": 0.2, "highest_NQR_line_MHz": 0.153}, "H16": {"Vzz_1e21_V_per_m2": 2.76, "asymmetry": 0.06, "isotope": "2H", "quadrupole_coupling_size_MHz": 0.191, "highest_NQR_line_MHz": 0.146}, "H17": {"Vzz_1e21_V_per_m2": 2.91, "asymmetry": 0.08, "isotope": "2H", "quadrupole_coupling_size_MHz": 0.201, "highest_NQR_line_MHz": 0.155}, "O1": {"Vzz_1e21_V_per_m2": -14.1, "asymmetry": 0.18, "isotope": "17O", "quadrupole_coupling_size_MHz": 8.73, "highest_NQR_line_MHz": 2.6}, "O2": {"Vzz_1e21_V_per_m2": -18.9, "asymmetry": 0.96, "isotope": "17O", "quadrupole_coupling_size_MHz": 11.7, "highest_NQR_line_MHz": 3.11}, "N": {"Vzz_1e21_V_per_m2": -7.44, "asymmetry": 0.13, "Vzz_axis": "at 88° to its shortest bond (to C)", "isotope": "14N", "quadrupole_coupling_size_MHz": 3.68, "highest_NQR_line_MHz": 2.88}}}, "ground_state": {"method": "r²SCAN+rVV10", "program": "dft", "energy_above_hull_meV_per_atom": 178, "magnetic_order": "none"}, "notes_on_the_results": {"notes": ["Among the atoms of N, Vzz lies along 2 different directions.", "By Löwdin's projections, N's p orbital along the axis of Vzz holds 1.54 electrons, and the two across it 1.18 each on average. These counts move charge from anions to cations, so they compare only between sites with like neighbours, and to about 0.03 electron. In our tests such counts followed large changes of a gradient, but not always those of about 10%.", "Where the asymmetry is near 1, Vzz's sign and axis say little."]}, "run_times": {"this_property": ["r²SCAN+rVV10 single point with electric field gradients (70 atoms, 60 k-points): 31 s on 16 vCPUs (Intel Xeon).", "r²SCAN+rVV10 single point (70 atoms, 60 k-points): 48 s on 16 vCPUs (Intel Xeon).", "Together these used 21 vCPU-minutes."]}}